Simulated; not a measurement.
{"formula": "Ba3Zr2TiO9", "space_group": "P-3m1", "property": "lattice thermal conductivity", "of": {"temperature_K": 300}, "method": {"name": "the phonons' Boltzmann equation with three-phonon, four-phonon and isotope scattering, and wave-like tunnelling between branches, on forces from r²SCAN", "program": "The DFT code, phono3py 4.13 and FourPhonon 1.3, with our own scripts for the force constants", "known_error": "In our test of r²SCAN near 300 K on 44 crystals that are bonded in three dimensions, it lay typically 13% above single crystals' measured values and 50% above polycrystals', and one in ten was off by a factor of 2."}, "notes": ["Zr and Ti are ordered here on sites with like surroundings, over which a real sample may mix them at random. The conductivity is the ordered model's. Scattering by disorder is left out, so the disordered alloy's may be several times lower, above all where it mixes unlike masses.", "The conductivity is a mean over directions, for the perfect lattice as it is at 0 K, whether or not that survives to this temperature.", "The force constants were fitted to the forces in 84 randomly displaced supercells, with Born charges found by perturbation theory with r²SCAN.", "The strongest bonds set the cubic forces' share, which says little of a loosely held atom.", "The carriers' medians are weighted by the heat that each mode carries, and that of the free path needn't be the product of the other two. These medians follow whichever modes still carry the heat, so more scattering can raise them.", "Branches are counted from the lowest at each wavevector.", "The phonons' mesh has 567 wavevectors, and a listed mode's share of the heat is that of all its equivalent wavevectors together. The modes nearest Γ also stand for the longer waves that the mesh misses, so their shares, and those of the lowest frequencies, depend on the mesh.", "Tunnelling between branches is in the conductivity, and is left out of the shares of the heat and of the medians.", "An element's sites are numbered in the order in which the structure lists them.", "Wavevectors q are in the reciprocal axes of the conventional cell.", "The remaining notes are on the crystal's structure and ground state.", "In a wide-gap oxide of Ti, V, Nb, Ta, Mo or W, the gap in r²SCAN is typically 0 to 15% below the measured edge of absorption, by our tests."], "structure": {"cell": {"a": 5.841, "c": 7.16}, "sites": [["Ba", "1a", 0, 0, 0], ["Ba", "2d", "1/3", "2/3", 0.3361], ["Zr", "2d", "1/3", "2/3", 0.8273], ["Ti", "1b", 0, 0, 0.5], ["O", "3e", 0.5, 0, 0], ["O", "6i", 0.1612, 0.8388, 0.6597]], "relaxed_in": "r²SCAN", "starting_structure": "a calculated one from the Alexandria database"}, "values": {"conductivity_W_per_m_K": 5.4, "conductivity_by_axis_W_per_m_K": {"a": 5.4, "b": 5.4, "c": 5.5}, "isotopically_pure_conductivity_W_per_m_K": 5.4, "conductivity_in_100_nm_grains_W_per_m_K": 4.4, "conductivity_by_axis_within_one_100_nm_grain_W_per_m_K": {"a": 4.4, "b": 4.4, "c": 4.3}, "frequency_below_which_heat_is_carried_in_100_nm_grains_cm-1": {"50%": 150, "90%": 281}, "percent_of_heat_by_the_lowest_three_branches_in_100_nm_grains": 34, "lattice_thermal_diffusivity_mm2_per_s": 2.2, "isochoric_heat_capacity_MJ_per_m3_K": 2.44, "heat_carriers": {"median_free_path_nm": 5.4, "median_speed_km_per_s": 3.2, "median_lifetime_ps": 3.1, "percent_of_heat_capacity_that_carries_half_the_heat": 3.8}, "frequency_below_which_heat_is_carried_cm-1": {"50%": 100, "90%": 265}, "percent_of_heat_by_frequency_cm-1": {"0 to 50": 28, "50 to 100": 22, "100 to 150": 10, "150 to 200": 17, "200 to 250": 11, "250 to 300": 7, "300 to 350": 3, "over 350": 2}, "percent_of_heat_by_branch": {"1": 14, "2": 15, "3": 18, "4": 1, "5": 1, "6": 1, "7 to 45": 50}, "modes_that_carry_the_most_heat": [{"branch": 3, "at": "q = (1/9, 0, 0)", "equivalent_wavevectors": 6, "frequency_cm-1": 50, "speed_km_per_s": 6.4, "lifetime_ps": 20, "percent_of_heat": 6.8}, {"branch": 3, "at": "q = (0, 0, 1/7)", "equivalent_wavevectors": 2, "frequency_cm-1": 45, "speed_km_per_s": 6.5, "lifetime_ps": 32, "percent_of_heat": 3.8}, {"branch": 1, "at": "q = (1/9, 0, 0)", "equivalent_wavevectors": 6, "frequency_cm-1": 29, "speed_km_per_s": 3.7, "lifetime_ps": 30, "percent_of_heat": 3.4}, {"branch": 3, "at": "q = (1/9, 0, 1/7)", "equivalent_wavevectors": 6, "frequency_cm-1": 66, "speed_km_per_s": 5.8, "lifetime_ps": 13, "percent_of_heat": 3.1}, {"branch": 2, "at": "q = (0, 1/9, 1/7)", "equivalent_wavevectors": 6, "frequency_cm-1": 38, "speed_km_per_s": 3.4, "lifetime_ps": 34, "percent_of_heat": 2.9}, {"branch": 1, "at": "q = (0, 1/9, 1/7)", "equivalent_wavevectors": 6, "frequency_cm-1": 38, "speed_km_per_s": 3.4, "lifetime_ps": 30, "percent_of_heat": 2.5}, {"branch": 2, "at": "q = (1/9, 0, 0)", "equivalent_wavevectors": 6, "frequency_cm-1": 29, "speed_km_per_s": 3.6, "lifetime_ps": 22, "percent_of_heat": 2.4}, {"branch": 1, "at": "q = (1/9, 0, 1/7)", "equivalent_wavevectors": 6, "frequency_cm-1": 38, "speed_km_per_s": 3.4, "lifetime_ps": 23, "percent_of_heat": 1.9}], "heat_capacity_weighted_anharmonic_linewidth_percent_of_frequency": 3.0, "cubic_forces_at_classical_thermal_displacements_percent_of_harmonic": 13, "four_phonon_percent_of_heat_carrying_phonons_scattering": 11, "tunnelling_percent_of_conductivity": 18}, "ground_state": {"method": "r²SCAN", "program": "dft", "energy_above_hull_meV_per_atom": 3, "magnetic_order": "none"}, "notes_on_the_results": {"notes": ["The conductivity would be 11% higher without four-phonon scattering, and unchanged in the relaxation-time approximation.", "Our own correction for the longest sound waves, which phono3py's mesh samples poorly, gives 10% of the conductivity.", "The grains' walls are taken to scatter every phonon. The conductivity in grains includes 0.95 W/(m K) of tunnelling, which was calculated again with the walls' scattering added to the modes' widths. The values by axis within one grain include tunnelling.", "Tunnelling isn't calculated again for the mean values without four-phonon scattering and with one isotope of each element, but is held at 0.95 W/(m K).", "By the fitted force constants, the lowest optical mode at Γ is 88 cm⁻¹, moving the atoms mostly along c, with 91% of its kinetic energy on Ba (75% on Ba1 and 17% on Ba2); and the lowest mode of the waves that double the cell, at A, is 72 cm⁻¹, moving the atoms mostly perpendicular to c, with 76% of its kinetic energy on Ba (45% on Ba1 and 31% on Ba2) and 19% on Zr. A mode can be low because its atoms are heavy, so these shares needn't show which atom is held most loosely.", "A separate calculation of its harmonic spectrum, by frozen waves, found no imaginary mode at its own wavevectors."]}, "run_times": {"this_property": ["Drawing of randomly displaced supercells: 2 s on 4 vCPUs (AMD EPYC).", "r²SCAN single point, 66 runs: from 8 s (45 atoms, 12 k-points) to 40 s (75 atoms, 6 k-points) on 16 vCPUs (AMD EPYC), summing to 13 min.", "r²SCAN single point, 22 runs: from 11 s (45 atoms, 6 k-points) to 22 s (45 atoms, 2×2×2 k-mesh) on 4 vCPUs (AMD EPYC), summing to 6.4 min.", "r²SCAN DFPT permittivity and Born charges with their ground state (15 atoms, 4×4×4 k-mesh, further k-points of its own for the field's response): 18 s on 16 vCPUs (AMD EPYC).", "phono3py and FourPhonon, phonon Boltzmann transport with three-phonon scattering and randomly sampled four-phonon processes, after a fit of force constants to given forces (15 atoms, 567 three-phonon q-points): 4.1 min on 16 vCPUs (Intel Xeon).", "Together these used 5.2 vCPU-hours."]}}